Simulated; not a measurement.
{"formula": "Y5AuZn2", "space_group": "I4/mcm", "property": "plasma frequency and Fermi velocity", "method": {"name": "r²SCAN", "program": "The DFT code and BoltzTraP2 26.3.1", "known_error": "In our tests on 28 metals, its plasma frequencies missed the measured ones by 13% in the median and were mostly too high, most of all in the magnets Fe and FeSn, at 1.7 and 2.6 times the measured."}, "notes": ["BoltzTraP2 interpolated the bands from 851 irreducible k-points. The sums over the Fermi surface are at 300 K, without spin–orbit coupling. The plasma frequency is Drude's, unscreened. All electrons are taken to have one mean free path λ, which isn't calculated. Correlations that make electrons heavier are left out."], "structure": {"cell": {"a": 7.31, "c": 15.337}, "sites": [["Y", "4c", 0, 0, 0], ["Y", "16l", 0.171, 0.671, 0.1505], ["Au", "4a", 0, 0, 0.25], ["Zn", "8h", 0.3798, 0.8798, 0]], "relaxed_in": "r²SCAN", "starting_structure": "a calculated one from the Alexandria database"}, "values": {"plasma_frequency_eV": 1.89, "rms_fermi_velocity_1e5_m_per_s": 1.89, "resistivity_times_mean_free_path_1e-16_ohm_m2": 29.3, "lowest_plasma_frequency_eV": 1.53, "highest_plasma_frequency_eV": 2.04, "resistivity_times_mean_free_path_along_best_axis_1e-16_ohm_m2": 26.4, "resistivity_times_mean_free_path_along_worst_axis_1e-16_ohm_m2": 37.4}, "ground_state": {"method": "r²SCAN", "program": "dft", "energy_above_hull_meV_per_atom": 47, "magnetic_order": "none"}, "notes_on_the_results": {"notes": ["The plasma frequency is 2.04 eV in the ab plane and 1.53 along c, with a root mean square of 1.89. On their own k-mesh, these sums have 0.98 states per eV and atom at the Fermi level.", "The resistivity times λ is 26.4 × 10⁻¹⁶ Ω m² in the ab plane and 37.4 along c, with a harmonic mean of 29.3."]}, "run_times": {"this_property": ["r²SCAN single point with band energies, 9 runs (16 atoms, 147 k-points): from 9 s (bands at 66 k-points) to 67 s (bands at 851 k-points) on 16 vCPUs (AMD EPYC), summing to 5.7 min.", "BoltzTraP2, band interpolation and Boltzmann transport, 5 runs (16 atoms, 12 bands): from 2 s (27 irreducible k-points) to 8 s (851 irreducible k-points) on 4 vCPUs (AMD EPYC), summing to 21 s.", "Together these used 93 vCPU-minutes."]}}